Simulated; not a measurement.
{"formula": "Pd2Sn4Sb", "space_group": "R-3m", "property": "Mössbauer parameters", "of": {"nucleus": "121Sb"}, "method": {"name": "r²SCAN", "program": "dft", "known_error": "In our tests its isomer shifts missed 16 measured ones by 0.5 mm/s on average, and its quadrupole couplings missed 83 measured ones of various elements, three of them Sb's, by 10% in the median."}, "notes": ["The parameters are for atoms at rest. Velocities are for the γ ray of 37.13 keV. The coupling is eQVzz, for the ground level's tabulated quadrupole moment Q of −543 mb (Stone, IAEA, INDC(NDS)-0833, 2021).", "The isomer shift is against InSb, from the density at the nucleus by a straight line that is fitted to the measured shifts of 16 sites. In our tests that line put InSb itself at +0.47 mm/s, and not at zero. How well it ranks similar crystals hasn't been tested.", "Spin–orbit coupling is left out, which can move the gradients at and beside Sn and Sb. In our tests it moved some heavy elements' by next to nothing, and Bi's in Bi₂Se₃ by over half."], "values": {"sites": {"Sb": {"isomer_shift_mm_per_s": -2.62, "quadrupole_coupling_mm_per_s": -5.75, "Vzz_1e21_V_per_m2": 13.1, "asymmetry": 0, "Vzz_axis": "along c (towards a neighbouring Pd)"}}}, "structure": {"cell": {"a": 4.524, "c": 28.577}, "sites": [["Pd", "6c", 0, 0, 0.1031], ["Sn", "6c", 0, 0, 0.1998], ["Sn", "6c", 0, 0, 0.3952], ["Sb", "3a", 0, 0, 0]], "relaxed_in": "r²SCAN", "starting_structure": "a calculated one from the Alexandria database"}, "ground_state": {"method": "r²SCAN", "program": "dft", "energy_above_hull_meV_per_atom": 77, "magnetic_order": "none"}, "notes_on_the_results": {"notes": ["By Löwdin's projections, Sb's valence shell holds 1.73 s and 3.23 p electrons, of which the p orbital along the axis of Vzz holds 1.01 electrons, and the two across it 1.11 each on average. These counts move charge from anions to cations, so they compare only between sites with like neighbours, and to about 0.03 electron. In our tests an imbalance of under 0.2 electron followed the gradient poorly. In a few test crystals an s electron was worth about −19 mm/s of shift, and a p electron +1."]}, "run_times": {"this_property": ["r²SCAN single point with electric field gradients, 2 runs (7 atoms): 9 s (1,372 k-points) and 14 s (2,700 k-points) on 16 vCPUs (AMD EPYC).", "r²SCAN single point (7 atoms, 578 k-points): 20 s on 4 vCPUs (Intel Xeon).", "Together these used 7.5 vCPU-minutes."]}}